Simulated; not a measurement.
{"formula": "Na2Fe(HPO3)2", "space_group": "Pnma", "property": "phonon spectrum", "method": {"name": "harmonic phonons by finite displacements in r²SCAN+U", "program": "Our DFT code for the forces and phonopy 4.13 for the dynamical matrices, with our own scripts for the force constants, their interpolation and the sums", "known_error": "In our tests of r²SCAN, 11 of 136 crystals with a measured structure had an imaginary mode, and in 7 crystals whose lowest mode was at 20i to 73i cm⁻¹, VASP's lay within 9 cm⁻¹ of it. Those tests had phonopy's usual interpolation, and not this one, which hasn't been tested against measurement. It's least sure for the softest sound waves, which it can make too stiff or too soft, above all in layers, chains or molecules."}, "notes": ["The force constants are from frozen waves at 8 distinct wavevectors, on a superlattice that is at least 10 Å across.", "Its magnetic state has less symmetry than its space group, as has any distortion that comes with it, which can split modes, and where it makes two kinds of one named point, the softer is listed.", "The LO–TO splitting is from Born charges and ε∞ found by perturbation theory in our DFT code with PBEsol+U, on the crystal as relaxed in PBEsol+U, with a U of 3.5 eV on Fe, so the longitudinal modes and the highest frequency are less sure than the rest.", "The optical frequencies at Γ are without the shift of the longitudinal modes.", "The zone's boundary is listed only where a wave doubles the cell.", "A negative frequency is an imaginary one.", "Wavevectors q are in the reciprocal axes of the conventional cell.", "The remaining notes are on the crystal's structure and ground state.", "In our tests on oxides, the gap in r²SCAN with a U missed measured ones by 0.5 eV on average, and was about as often too wide as too narrow.", "r²SCAN+U can choose the wrong magnetic order, or give one to a crystal that really has none."], "caution": "Some of these results are doubtful; see the notes after them.", "values": {"has_imaginary_modes": true, "most_imaginary_frequency_cm-1": -56, "most_imaginary_at": "Γ", "highest_frequency_cm-1": 2497, "optical_frequencies_at_gamma_cm-1": [-56, -50, -49, 0, 23, 39, 47, 56, 57, 72, 75, 91, 95, 97, 100, 102, 104, 108, 110, 111, 112, 117, 120, 122, 122, 123, 128, 133, 136, 137, 137, 144, 148, 151, 152, 158, 161, 162, 164, 171, 171, 175, 178, 178, 181, 181, 183, 189, 194, 198, 198, 214, 216, 216, 217, 217, 227, 232, 233, 235, 237, 238, 249, 250, 252, 253, 257, 260, 260, 265, 272, 274, 275, 276, 279, 284, 288, 293, 304, 317, 335, 447, 450, 451, 452, 461, 462, 462, 462, 464, 465, 466, 472, 487, 493, 494, 496, 569, 573, 573, 602, 614, 615, 619, 619, 987, 990, 994, 994, 996, 999, 1001, 1003, 1003, 1004, 1004, 1005, 1020, 1021, 1021, 1021, 1024, 1024, 1026, 1026, 1029, 1030, 1031, 1032, 1063, 1064, 1064, 1064, 1069, 1071, 1071, 1078, 1086, 1086, 1112, 1113, 1118, 1150, 1174, 1175, 2408, 2411, 2415, 2418, 2492, 2492, 2495, 2495], "highest_longitudinal_frequency_at_gamma_cm-1": 2497, "frequencies_at_zone_boundary_cm-1": {"q = (1/2, 0, 0)": [-51, -51, -41, -41, -10, -10, 39, 39, 51, 51, 66, 66, 70, 70, 84, 84, 93, 93, 98, 98, 103, 103, 111, 111, 120, 120, 121, 121, 132, 132, 133, 133, 137, 137, 147, 147, 148, 148, 167, 167, 171, 171, 172, 172, 178, 178, 180, 180, 181, 181, 185, 185, 195, 195, 208, 208, 226, 226, 227, 227, 231, 231, 233, 233, 246, 246, 250, 250, 257, 257, 265, 265, 273, 273, 276, 276, 277, 277, 292, 292, 301, 301, 330, 330, 449, 449, 452, 452, 461, 461, 463, 463, 465, 465, 468, 468, 491, 491, 496, 496, 573, 573, 602, 602, 615, 615, 619, 619, 989, 989, 995, 995, 1001, 1001, 1002, 1002, 1003, 1003, 1004, 1004, 1021, 1021, 1021, 1021, 1025, 1025, 1026, 1026, 1030, 1030, 1031, 1031, 1063, 1063, 1064, 1064, 1070, 1070, 1074, 1074, 1086, 1086, 1112, 1112, 1143, 1143, 1185, 1185, 2413, 2413, 2417, 2417, 2492, 2492, 2495, 2495], "q = (0, 0, 1/2)": [-48, -48, -24, -24, 41, 41, 53, 53, 57, 57, 63, 63, 81, 81, 90, 90, 94, 94, 99, 99, 101, 101, 107, 107, 121, 121, 122, 122, 130, 130, 131, 131, 143, 143, 144, 144, 154, 154, 158, 158, 162, 162, 171, 171, 172, 172, 175, 175, 187, 187, 190, 190, 200, 200, 213, 213, 220, 220, 220, 220, 228, 228, 236, 236, 241, 241, 256, 256, 260, 260, 266, 266, 273, 273, 273, 273, 277, 277, 296, 296, 306, 306, 325, 325, 449, 449, 452, 452, 461, 461, 464, 464, 466, 466, 468, 468, 489, 489, 495, 495, 571, 571, 584, 584, 616, 616, 627, 627, 990, 990, 994, 994, 997, 997, 1000, 1000, 1004, 1004, 1005, 1005, 1021, 1021, 1021, 1021, 1024, 1024, 1026, 1026, 1030, 1030, 1032, 1032, 1063, 1063, 1064, 1064, 1069, 1069, 1074, 1074, 1104, 1104, 1113, 1113, 1142, 1142, 1185, 1185, 2409, 2409, 2416, 2416, 2492, 2492, 2497, 2497], "q = (1/2, 0, 1/2)": [-40, -40, -35, -35, 39, 39, 51, 51, 51, 51, 78, 78, 78, 78, 81, 81, 95, 95, 96, 96, 99, 99, 117, 117, 123, 123, 127, 127, 128, 128, 131, 131, 136, 136, 141, 141, 154, 154, 161, 161, 164, 164, 165, 165, 177, 177, 180, 180, 184, 184, 184, 184, 204, 204, 206, 206, 219, 219, 225, 225, 231, 231, 234, 234, 240, 240, 247, 247, 263, 263, 264, 264, 274, 274, 276, 276, 285, 285, 291, 291, 309, 309, 323, 323, 450, 450, 451, 451, 462, 462, 463, 463, 467, 467, 467, 467, 490, 490, 494, 494, 579, 579, 579, 579, 616, 616, 626, 626, 990, 990, 994, 994, 999, 999, 1001, 1001, 1003, 1003, 1004, 1004, 1021, 1021, 1021, 1021, 1024, 1024, 1026, 1026, 1030, 1030, 1031, 1031, 1063, 1063, 1064, 1064, 1071, 1071, 1073, 1073, 1105, 1105, 1111, 1111, 1142, 1142, 1183, 1183, 2411, 2411, 2415, 2415, 2492, 2492, 2496, 2496], "q = (0, 1/2, 1/2)": [-28, -28, 22, 22, 69, 69, 89, 89, 95, 95, 96, 96, 100, 100, 103, 103, 116, 116, 119, 119, 126, 126, 131, 131, 140, 140, 142, 142, 149, 149, 152, 152, 154, 154, 158, 158, 162, 162, 164, 164, 173, 173, 175, 175, 182, 182, 188, 188, 189, 189, 204, 204, 204, 204, 214, 214, 223, 223, 228, 228, 235, 235, 246, 246, 249, 249, 255, 255, 258, 258, 260, 260, 275, 275, 276, 276, 287, 287, 293, 293, 308, 308, 310, 310, 451, 451, 455, 455, 458, 458, 461, 461, 470, 470, 470, 470, 488, 488, 489, 489, 571, 571, 578, 578, 608, 608, 610, 610, 977, 977, 979, 979, 990, 990, 991, 991, 1021, 1021, 1021, 1021, 1023, 1023, 1023, 1023, 1024, 1024, 1025, 1025, 1062, 1062, 1063, 1063, 1073, 1073, 1078, 1078, 1080, 1080, 1092, 1092, 1103, 1103, 1107, 1107, 1158, 1158, 1183, 1183, 2410, 2410, 2410, 2410, 2492, 2492, 2492, 2492], "q = (1/2, 1/2, 1/2)": [-10, -10, -10, -10, 81, 81, 82, 82, 96, 96, 96, 96, 104, 104, 104, 104, 113, 113, 113, 113, 130, 130, 130, 130, 140, 140, 140, 140, 149, 149, 149, 149, 155, 155, 155, 155, 166, 166, 166, 166, 170, 170, 170, 170, 188, 188, 188, 188, 196, 196, 196, 196, 207, 207, 207, 207, 226, 226, 226, 226, 244, 244, 244, 244, 254, 254, 254, 254, 259, 259, 259, 259, 276, 276, 276, 276, 286, 286, 286, 286, 311, 311, 311, 311, 453, 453, 453, 453, 459, 459, 459, 459, 470, 470, 470, 470, 488, 488, 488, 488, 574, 574, 574, 574, 609, 609, 609, 609, 978, 978, 978, 978, 991, 991, 991, 991, 1021, 1021, 1021, 1021, 1023, 1023, 1023, 1023, 1025, 1025, 1025, 1025, 1063, 1063, 1063, 1063, 1075, 1075, 1075, 1075, 1086, 1086, 1086, 1086, 1104, 1104, 1104, 1104, 1172, 1172, 1172, 1172, 2410, 2410, 2410, 2410, 2492, 2492, 2492, 2492], "q = (0, 1/2, 0)": [49, 49, 56, 56, 81, 81, 82, 82, 89, 89, 94, 94, 102, 102, 108, 108, 119, 120, 120, 120, 124, 124, 126, 126, 134, 134, 138, 138, 145, 145, 149, 149, 151, 151, 160, 160, 161, 162, 171, 171, 171, 171, 174, 174, 179, 179, 184, 184, 186, 186, 202, 202, 206, 206, 219, 219, 230, 230, 232, 232, 235, 235, 240, 240, 254, 254, 255, 255, 259, 259, 268, 268, 271, 271, 276, 276, 282, 282, 284, 284, 306, 306, 310, 310, 453, 453, 456, 456, 458, 458, 459, 459, 469, 469, 470, 470, 487, 487, 489, 489, 570, 570, 579, 579, 607, 607, 610, 610, 978, 978, 979, 979, 990, 990, 991, 991, 1021, 1021, 1021, 1021, 1023, 1023, 1023, 1023, 1025, 1025, 1025, 1025, 1061, 1061, 1063, 1063, 1072, 1072, 1080, 1080, 1082, 1082, 1092, 1093, 1101, 1101, 1112, 1112, 1158, 1158, 1180, 1180, 2410, 2410, 2411, 2411, 2491, 2491, 2491, 2492], "q = (1/2, 1/2, 0)": [51, 51, 51, 51, 83, 83, 83, 83, 97, 97, 97, 97, 105, 105, 105, 105, 119, 119, 120, 120, 125, 125, 125, 125, 131, 131, 131, 131, 145, 145, 145, 145, 155, 155, 155, 155, 163, 163, 163, 163, 176, 176, 176, 176, 186, 186, 186, 186, 195, 195, 195, 195, 209, 209, 209, 209, 230, 230, 230, 230, 243, 243, 243, 243, 255, 255, 255, 255, 260, 260, 261, 261, 274, 274, 274, 274, 283, 283, 283, 283, 309, 309, 309, 309, 455, 455, 455, 455, 459, 459, 459, 459, 470, 470, 470, 470, 488, 488, 488, 488, 574, 574, 574, 574, 609, 609, 609, 609, 978, 978, 978, 978, 990, 990, 990, 990, 1021, 1021, 1021, 1021, 1023, 1023, 1023, 1023, 1025, 1025, 1025, 1025, 1062, 1062, 1062, 1062, 1076, 1076, 1076, 1076, 1086, 1086, 1086, 1086, 1108, 1108, 1108, 1108, 1169, 1169, 1169, 1169, 2410, 2410, 2410, 2410, 2491, 2491, 2492, 2492]}, "dispersion_cm-1": {"(ζ, 0, 0)": {"ζ = 0": [-56, -50, -49, 0, 0, 0, 0, 23, 39, 47, 56, 57, 72, 75, 91, 95, 97, "…", 2418, 2491, 2492, 2495, 2495], "ζ = 1/4*": [-54, -49, -48, -26, -11, 18, 21, 34, 44, 52, 53, 61, 73, 74, 92, "…", 2417, 2492, 2492, 2495, 2495], "ζ = 1/2": [-51, -51, -41, -41, -10, -10, 39, 39, 51, 51, 66, 66, 70, 70, 84, 84, 93, 93, 98, 98, 103, 103, 111, 111, 121, 121, 121, 121, 132, 132, "…", 1185, 1185, 2413, 2413, 2417, 2417, 2492, 2492, 2495, 2495]}, "(0, ζ, 0)": {"ζ = 0": [-56, -50, -49, 0, 0, 0, 0, 23, 39, 47, 56, 57, 74, 75, 91, 95, 100, "…", 2415, 2418, 2491, 2492, 2495, 2495], "ζ = 1/4*": [15, 18, 28, 49, 66, 72, 77, 83, 83, 86, 91, 93, 95, 96, 98, "…", 2413, 2415, 2491, 2491, 2494, 2494], "ζ = 1/2": [49, 49, 56, 56, 81, 81, 82, 82, 89, 89, 94, 94, 102, 102, 108, 108, 119, "…", 1179, 1180, 2410, 2410, 2411, 2411, 2491, 2491, 2491, 2491]}, "(0, 0, ζ)": {"ζ = 0": [-56, -50, -49, 0, 0, 0, 0, 23, 39, 47, 56, 57, 72, 75, 91, 95, 97, "…", 2418, 2491, 2492, 2495, 2497], "ζ = 1/4*": [-54, -45, -39, 17, 24, 27, 35, 38, 49, 56, 59, 66, 67, 75, 90, "…", 2417, 2492, 2492, 2496, 2497], "ζ = 1/2": [-48, -48, -24, -24, 41, 41, 53, 53, 57, 57, 63, 63, 81, 81, 90, 90, 94, 94, 99, 99, 101, 101, 107, 107, 121, 121, 122, 122, 130, 130, "…", 1185, 1185, 2409, 2409, 2416, 2416, 2492, 2492, 2497, 2497]}}, "density_of_states": {"bin_width_cm-1": 200, "percent_of_modes": [33, 20, 13, 3, 5, 21, 0, 0, 0, 0, 0, 0, 5], "percent_imaginary": 0.8}, "mean_frequency_cm-1": null, "zero_point_energy_meV_per_atom": null, "vibrational_entropy_J_per_K_mol_atoms": null, "isochoric_heat_capacity_J_per_K_mol_atoms": null}, "structure": {"cell": {"a": 12.046, "b": 5.466, "c": 9.208}, "sites": [["Na", "4c", 0.0953, 0.25, 0.2289], ["Na", "4c", 0.2199, 0.25, 0.8241], ["Fe", "4c", 0.3377, 0.25, 0.1365], ["H", "4c", 0.0775, 0.25, 0.4982], ["H", "4c", 0.4323, 0.25, 0.4902], ["P", "4c", 0.0161, 0.25, 0.6274], ["P", "4c", 0.3159, 0.25, 0.5047], ["O", "4c", 0.2661, 0.25, 0.3526], ["O", "4c", 0.3942, 0.25, 0.9151], ["O", "8d", 0.0517, 0.0211, 0.7113], ["O", "8d", 0.2119, 0.5176, 0.0899]], "relaxed_in": "r²SCAN+U (U = 2.5 eV on Fe)", "starting_structure": "a measured one from the Crystallography Open Database"}, "ground_state": {"method": "r²SCAN+U", "program": "our DFT code", "energy_above_hull_meV_per_atom": 0, "magnetic_order": "antiferromagnetic"}, "notes_on_the_results": {"notes": ["For the interpolation, each force constant, apart from the dipoles' part, which is summed by Ewald's method, is shared among its pair's periodic images, with weights that fall as the seventh power of their distance, and the shares are then adjusted to meet Born and Huang's conditions of rotational invariance and zero stress. That leaves the modes at the superlattice's own wavevectors as they were calculated.", "There are imaginary modes at 6 of the 8 wavevectors that were calculated. The lowest calculated mode is 56i cm⁻¹ at Γ. It has 69% of its kinetic energy on O, 18% on Na and 13% on P. O moves furthest. So the crystal would distort at 0 K, unless zero-point motion prevents it. Heat can make such a structure stable, which harmonic phonons can't show.", "The sums over the modes don't count as values, since they need every mode to be real. With every imaginary mode, which is 0.8% of all, taken as a real one of the same size, the sums over the zone give a mean frequency of 568 cm⁻¹, a zero-point energy of 105.6 meV per atom, and at 298 K an entropy of 19.4 and a heat capacity of 16.0 J/(K·mol of atoms). The lowest gap in the spectrum runs from 335 to 447 cm⁻¹.", "The forces are those of its calculated antiferromagnetic order at 0 K.", "The dispersion's lines are in the reciprocal axes of the conventional cell, and run from Γ up to the wave that doubles the primitive cell. A point with * is interpolated, which is least sure for the lowest branches, and can make a real mode imaginary, or an imaginary one real. At ζ = 0 the longitudinal modes have their shift for that direction. The moments make some equivalent directions unlike. Each line is only one of those, and its indices don't say which. Only the lowest and the highest modes are listed, and … stands for the rest."]}, "run_times": {"this_property": ["Our DFT code, r²SCAN+U single point, 352 runs (spin-polarised): from 1.7 min (104 atoms, 16 k-points) to 26 min (208 atoms, 8 k-points) on 16 vCPUs, summing to 35 h.", "Our DFT code, PBEsol+U single point, 3 runs (104 atoms, spin-polarised): from 17 s (8 k-points) to 47 s (36 k-points) on 16 vCPUs (AMD EPYC), summing to 92 s.", "Our DFT code, PBEsol+U search for the lowest filling of the orbitals (104 atoms, 2 k-points, spin-polarised, light settings): 2.5 min on 16 vCPUs (AMD EPYC).", "Our DFT code, PBEsol+U relaxation (104 atoms, 8 k-points, spin-polarised, 6 steps): 57 s on 16 vCPUs (Intel Xeon).", "Our DFT code, PBEsol+U single point with band energies, 2 runs (104 atoms, 36 k-points, spin-polarised): 68 s (bands at 28 k-points) and 88 s (bands at 35 k-points) on 16 vCPUs (AMD EPYC).", "Our DFT code, PBEsol+U DFPT permittivity and Born charges with their ground state (104 atoms, 8 k-points, spin-polarised): 53 min on 16 vCPUs (AMD EPYC).", "phonopy, phonon spectrum and thermal properties from given force constants (52 atoms): 38 s on 4 vCPUs (AMD EPYC).", "phonopy, phonon spectrum and thermal properties from given force constants (52 atoms): 4.3 min on 1 vCPU (Intel Xeon).", "phonopy, phonon density of states from given force constants (52 atoms): 40 s on 1 vCPU (Intel Xeon).", "phonopy, phonon dispersion from given force constants (52 atoms): 5 s on 1 vCPU (Intel Xeon).", "Together these used 578 vCPU-hours."]}}